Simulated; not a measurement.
{"material": "amorphous SiO₂/largely crystalline HfO₂ with an oxide layer of 50% Ca and 50% V", "family": "dipole layers between amorphous silica and largely crystalline hafnia", "design": {"dopant": "V", "codopant": "Ca", "share": 50}, "added_cations_1e14_per_cm2": {"Ca": 3.63, "V": 3.63}, "method": "Learned potentials made this structure. NEP89 quenched the two films, and PET-MAD relaxed them, and then, with every mass set to 25 u, melted the middle of the stack at 5000 K, held it at 3200 K for 4.5 ps, cooled it to 1400 K in 9 ps and then to 100 K, and relaxed it. r²SCAN at 500 eV (PAW, Γ point, dipole correction) then relaxed it for up to 12 steps, towards 0.12 eV/Å. Atoms tagged 0 stayed where the potentials put them, and those tagged 2 moved as one body. The undoped stacks' and crystalline oxides' values were calculated beforehand in the DFT code, with the same PAW files. A threshold shift is the vacuum step of a blank, which is the same stack with a layer of HfO₂, less this stack's.", "check_against_measurements": "This method missed its check: for six elements, differences between mean shifts were 0.32 V off, where 0.25 was allowed and predicting no change gives 0.44. That supports a large change's direction, and not its size. The other quantities are unchecked. No measured shift was compared for Ca. No measured shift was compared for V.", "limits": "There is no silicon channel, gate metal or fixed charge, and the layer was put at the interface by hand. The potentials have no explicit long-range electrostatics. PET-MAD's energies favour large dipoles more than r²SCAN's do, so it probably exaggerates differences between layers. The slab's free faces can set its gap. The melt's height is fixed by an assumed volume for each oxide, which the added thickness mostly repeats.", "note": "This is one small glass. Its step scatters from glass to glass by 0.6 to 1.2 V, depending on the layer, so only the mean of many is a prediction. A state's shares are as the DFT code divides it among the atoms, and another division would give other shares.", "zero_of_the_shifts": "The blank only adds HfO₂ to HfO₂, which should shift nothing, yet its vacuum step lies 0.26 ± 0.05 V from that of the stack with no layer, for an unknown cause. So the zero of these shifts is unsure by about that much, and those from the blank were mostly more negative than the measured ones.", "threshold_shift_of_all_cells_V": {"mean": -0.454, "standard_error": 0.074, "cells": 126, "mean_from_the_stack_with_no_layer": -0.197}, "r2SCAN": {"vacuum_step_hafnia_less_silica_eV": -2.611, "slab_gap_eV": 1.015, "highest_filled_state_shares": {"O": 0.94, "Si": 0.05, "Hf": 0.0, "V": 0.0, "Ca": 0.02}, "lowest_empty_state_shares": {"O": 0.22, "Si": 0.0, "Hf": 0.03, "V": 0.76, "Ca": 0.0}, "threshold_shift_V": 1.018, "largest_force_left_eV_per_angstrom": 0.069, "dopants": {"Ca": {"effective_coordination_number": 4.42, "oxygen_bond_angstrom": 2.338, "share_of_its_oxygens_on_Si": 0.38, "share_of_its_oxygens_on_Hf": 0.5}, "V": {"effective_coordination_number": 3.79, "oxygen_bond_angstrom": 1.72, "share_of_its_oxygens_on_Si": 0.07, "share_of_its_oxygens_on_Hf": 0.53}}, "Si_O_Si_bridges": 45, "oxygens_on_one_Si": 6, "O_O_bonds": 0}, "structure_from_the_learned_potentials": {"cell_angstrom": [10.5, 10.5, 29.0], "elements": "O O O Si O Si O Si O O O Si Si O Si O Si O O Si O O O Si Si O O O Si Si O Si O Si O Si O Si O Si O O Si O Si O O O O Si O O O O O O O O O O Si O Si O Si O O O O O Si O O O O O Hf O Hf Hf Hf Hf O O O O Hf O O Hf O O Hf O O Hf O O Hf O O O Hf O O O O Hf O Hf Hf O O O Hf O Hf O Hf O Hf O O Hf O O O O O O O O O O Hf Hf O Hf O Hf O O Hf O V O V O O O Ca O O V O O O O Ca O O O V O Ca Ca", "tags": "0001011001011100000101101101110001101010100110110100101011000011010100011111211122112121222222122211211121212212221112121112222121121121221221121111111111111111111111", "positions_angstrom": [[5.747, 2.725, 7.576], [1.735, 3.892, 5.607], [0.318, 4.396, 7.754], [6.261, 3.066, 9.093], [6.294, 5.914, 7.436], [4.816, 3.932, 11.552], [1.68, 3.834, 9.95], [0.259, 4.372, 6.126], [9.318, 0.576, 5.345], [9.279, 4.136, 12.946], [5.131, 6.697, 5.34], [9.726, 9.641, 10.638], [0.652, 4.885, 9.244], [0.69, 2.544, 12.11], [8.843, 1.992, 6.006], [10.344, 5.91, 5.723], [7.461, 5.685, 8.538], [9.013, 8.357, 5.985], [1.593, 8.544, 7.709], [7.833, 7.333, 11.223], [6.5, 4.325, 5.385], [5.443, 8.917, 9.99], [10.283, 10.043, 12.102], [5.953, 2.95, 5.987], [1.52, 7.963, 9.205], [6.663, 7.375, 12.354], [3.918, 0.04, 8.572], [9.847, 4.855, 10.252], [9.935, 5.214, 11.858], [4.258, 8.934, 8.97], [9.634, 3.344, 5.516], [9.035, 6.769, 6.187], [1.346, 0.962, 8.378], [1.731, 3.704, 11.578], [6.069, 5.624, 14.545], [6.416, 5.857, 5.806], [0.284, 8.615, 9.988], [2.049, 9.017, 6.227], [6.774, 1.837, 10.05], [10.226, 0.905, 8.409], [7.334, 6.474, 9.945], [4.352, 7.884, 7.679], [3.193, 3.701, 6.335], [1.308, 6.361, 9.188], [5.594, 6.436, 13.235], [0.735, 9.336, 5.369], [2.939, 8.394, 9.843], [4.983, 5.44, 12.079], [9.304, 1.963, 7.575], [6.903, 1.759, 11.695], [8.743, 6.346, 7.76], [9.842, 10.011, 7.682], [1.053, 5.111, 12.157], [4.4, 3.028, 5.422], [8.333, 8.827, 10.816], [3.531, 5.275, 6.816], [5.055, 3.801, 9.932], [3.287, 3.462, 11.955], [7.236, 1.981, 5.67], [2.794, 10.474, 6.334], [9.833, 9.723, 6.082], [7.792, 6.409, 5.232], [9.762, 2.506, 12.947], [8.478, 1.86, 12.166], [3.943, 6.858, 6.442], [9.672, 0.594, 9.898], [7.516, 4.09, 8.855], [9.103, 6.587, 11.993], [2.828, 7.73, 5.629], [3.059, 2.506, 7.457], [2.815, 0.906, 7.687], [6.268, 0.477, 12.462], [4.064, 10.174, 18.409], [5.69, 5.888, 19.171], [9.179, 3.093, 20.011], [0.496, 5.242, 18.068], [0.544, 5.8, 23.338], [9.193, 5.726, 19.64], [7.477, 1.671, 19.717], [0.62, 1.635, 19.622], [2.295, 8.465, 22.233], [7.543, 5.801, 23.338], [7.24, 2.22, 15.042], [2.315, 10.098, 16.401], [7.544, 7.053, 21.754], [5.918, 0.397, 19.911], [9.293, 8.464, 22.236], [5.841, 2.934, 20.098], [7.541, 4.329, 21.95], [5.79, 3.213, 22.24], [0.542, 9.58, 21.95], [9.292, 4.653, 23.765], [7.544, 0.549, 23.344], [7.541, 1.802, 21.762], [7.703, 9.405, 14.413], [0.543, 0.548, 23.344], [5.798, 9.902, 23.765], [2.293, 4.651, 23.767], [0.56, 0.799, 15.814], [2.39, 2.824, 20.087], [7.546, 9.582, 21.947], [5.797, 8.284, 20.058], [7.427, 6.933, 19.634], [1.955, 2.221, 16.276], [5.788, 1.845, 23.716], [8.299, 4.182, 17.526], [2.291, 7.093, 23.705], [0.741, 6.68, 19.602], [5.793, 7.096, 23.708], [4.042, 5.801, 23.336], [4.005, 1.271, 19.74], [4.04, 4.328, 21.948], [9.291, 9.9, 23.768], [9.294, 1.843, 23.716], [3.821, 0.941, 16.398], [2.161, 0.316, 19.81], [6.406, 0.625, 14.568], [2.29, 1.841, 23.719], [2.147, 9.368, 18.295], [5.79, 4.655, 23.762], [6.07, 9.677, 18.242], [2.564, 5.742, 19.653], [3.627, 7.755, 17.764], [2.291, 3.21, 22.243], [0.543, 7.052, 21.753], [4.043, 7.053, 21.752], [2.295, 9.899, 23.763], [10.471, 8.179, 14.111], [9.295, 7.094, 23.71], [0.238, 2.917, 18.028], [0.651, 4.495, 15.517], [0.543, 1.801, 21.761], [2.292, 8.215, 20.111], [5.608, 10.249, 16.37], [9.291, 3.213, 22.242], [4.049, 7.098, 19.587], [4.04, 1.802, 21.76], [5.796, 8.465, 22.234], [9.349, 0.535, 19.934], [4.045, 0.548, 23.343], [4.048, 9.581, 21.949], [0.473, 0.291, 17.992], [9.315, 9.551, 18.484], [0.543, 4.328, 21.951], [1.449, 3.987, 16.79], [2.275, 8.725, 12.475], [0.948, 9.316, 13.179], [6.009, 3.045, 12.222], [4.493, 1.244, 14.632], [1.417, 0.109, 14.162], [4.106, 4.158, 18.936], [8.518, 7.076, 15.649], [9.168, 8.26, 20.117], [8.985, 8.516, 15.083], [7.559, 8.246, 18.106], [4.227, 2.174, 17.959], [9.606, 9.692, 16.297], [2.97, 4.756, 16.857], [4.675, 9.096, 12.021], [7.678, 0.407, 18.097], [10.012, 1.93, 14.443], [0.482, 8.136, 18.246], [9.526, 4.258, 18.595], [4.501, 7.505, 13.749], [4.162, 6.594, 15.783], [7.858, 4.345, 15.052]]}, "structure_after_r2SCAN": {"cell_angstrom": [10.5, 10.5, 29.0], "elements": "O O O Si O Si O Si O O O Si Si O Si O Si O O Si O O O Si Si O O O Si Si O Si O Si O Si O Si O Si O O Si O Si O O O O Si O O O O O O O O O O Si O Si O Si O O O O O Si O O O O O Hf O Hf Hf Hf Hf O O O O Hf O O Hf O O Hf O O Hf O O Hf O O O Hf O O O O Hf O Hf Hf O O O Hf O Hf O Hf O Hf O O Hf O O O O O O O O O O Hf Hf O Hf O Hf O O Hf O V O V O O O Ca O O V O O O O Ca O O O V O Ca Ca", "tags": "0001011001011100000101101101110001101010100110110100101011000011010100011111211122112121222222122211211121212212221112121112222121121121221221121111111111111111111111", "positions_angstrom": [[5.747, 2.725, 7.576], [1.735, 3.892, 5.607], [0.318, 4.396, 7.754], [6.246, 3.1, 9.072], [6.294, 5.914, 7.436], [4.865, 4.063, 11.517], [1.741, 3.917, 9.926], [0.259, 4.372, 6.126], [9.318, 0.576, 5.345], [9.342, 4.329, 12.913], [5.131, 6.697, 5.34], [9.756, 9.7, 10.624], [0.675, 4.924, 9.215], [0.742, 2.705, 12.089], [8.843, 1.992, 6.006], [10.344, 5.91, 5.723], [7.461, 5.685, 8.538], [9.013, 8.357, 5.985], [1.593, 8.544, 7.709], [7.872, 7.422, 11.147], [6.5, 4.325, 5.385], [5.489, 8.947, 9.946], [10.251, 10.118, 12.113], [5.953, 2.95, 5.987], [1.548, 7.997, 9.211], [6.737, 7.512, 12.302], [3.918, 0.04, 8.572], [9.878, 4.894, 10.233], [10.007, 5.365, 11.797], [4.28, 8.939, 8.952], [9.634, 3.344, 5.516], [9.035, 6.769, 6.187], [1.346, 0.962, 8.378], [1.798, 3.845, 11.55], [6.122, 5.864, 14.484], [6.416, 5.857, 5.806], [0.352, 8.692, 10.024], [2.049, 9.017, 6.227], [6.776, 1.877, 10.019], [10.226, 0.905, 8.409], [7.345, 6.485, 9.942], [4.352, 7.884, 7.679], [3.193, 3.701, 6.335], [1.294, 6.408, 9.176], [5.629, 6.61, 13.143], [0.735, 9.336, 5.369], [2.98, 8.385, 9.836], [5.032, 5.578, 12.021], [9.304, 1.963, 7.575], [6.976, 1.909, 11.641], [8.743, 6.346, 7.76], [9.842, 10.011, 7.682], [1.123, 5.269, 12.095], [4.4, 3.028, 5.422], [8.351, 8.906, 10.71], [3.531, 5.275, 6.816], [5.058, 3.87, 9.901], [3.345, 3.598, 11.953], [7.236, 1.981, 5.67], [2.794, 10.474, 6.334], [9.833, 9.723, 6.082], [7.792, 6.409, 5.232], [9.814, 2.711, 12.908], [8.544, 2.042, 12.13], [3.943, 6.858, 6.442], [9.683, 0.652, 9.902], [7.516, 4.09, 8.855], [9.181, 6.739, 11.909], [2.828, 7.73, 5.629], [3.059, 2.506, 7.457], [2.815, 0.906, 7.687], [6.373, 0.634, 12.435], [4.3, 10.606, 18.33], [5.945, 6.377, 19.019], [9.447, 3.598, 19.878], [0.747, 5.681, 17.933], [0.8, 6.3, 23.189], [9.432, 6.209, 19.474], [7.713, 2.172, 19.561], [0.864, 2.103, 19.479], [2.551, 8.964, 22.084], [7.799, 6.3, 23.189], [7.412, 2.556, 14.975], [2.551, 10.505, 16.268], [7.801, 7.553, 21.605], [6.168, 0.9, 19.784], [9.549, 8.964, 22.087], [6.103, 3.443, 19.95], [7.798, 4.829, 21.801], [6.047, 3.713, 22.091], [0.799, 10.079, 21.801], [9.548, 5.152, 23.616], [7.801, 1.048, 23.195], [7.797, 2.302, 21.613], [7.895, 9.696, 14.382], [0.8, 1.047, 23.195], [6.054, 10.401, 23.616], [2.55, 5.15, 23.618], [0.744, 1.14, 15.706], [2.638, 3.302, 19.93], [7.802, 10.081, 21.798], [6.047, 8.77, 19.922], [7.674, 7.405, 19.49], [2.149, 2.606, 16.122], [6.044, 2.345, 23.567], [8.532, 4.609, 17.404], [2.548, 7.593, 23.556], [1.008, 7.126, 19.468], [6.049, 7.596, 23.559], [4.298, 6.3, 23.187], [4.234, 1.732, 19.606], [4.296, 4.827, 21.799], [9.547, 10.399, 23.619], [9.551, 2.343, 23.567], [4.02, 1.384, 16.266], [2.388, 0.788, 19.676], [6.597, 0.957, 14.502], [2.547, 2.34, 23.57], [2.387, 9.815, 18.167], [6.047, 5.155, 23.613], [6.314, 10.148, 18.14], [2.828, 6.207, 19.522], [3.83, 8.195, 17.632], [2.547, 3.71, 22.094], [0.799, 7.552, 21.604], [4.3, 7.553, 21.604], [2.552, 10.398, 23.614], [10.658, 8.37, 14.127], [9.552, 7.594, 23.561], [0.443, 3.354, 17.872], [0.869, 4.887, 15.364], [0.799, 2.3, 21.612], [2.55, 8.685, 19.98], [5.8, 10.655, 16.272], [9.547, 3.712, 22.093], [4.304, 7.571, 19.447], [4.296, 2.301, 21.612], [6.052, 8.964, 22.085], [9.584, 1.036, 19.798], [4.302, 1.048, 23.194], [4.304, 10.08, 21.8], [0.706, 0.734, 17.868], [9.546, 10.018, 18.366], [0.799, 4.827, 21.802], [1.665, 4.364, 16.631], [2.36, 8.992, 12.376], [1.046, 9.536, 13.126], [6.092, 3.201, 12.162], [4.694, 1.641, 14.512], [1.508, 0.381, 14.048], [4.366, 4.621, 18.766], [8.644, 7.397, 15.659], [9.407, 8.744, 19.986], [9.165, 8.802, 15.05], [7.801, 8.723, 17.983], [4.478, 2.615, 17.822], [9.823, 10.028, 16.213], [3.183, 5.135, 16.733], [4.78, 9.309, 11.95], [7.913, 0.882, 17.96], [10.1, 2.196, 14.419], [0.734, 8.574, 18.136], [9.772, 4.729, 18.453], [4.551, 7.711, 13.619], [4.266, 6.948, 15.679], [7.968, 4.69, 14.974]]}, "run_times": ["melt and quench of 2 cells with the learned potential PET-MAD, 64 runs (166 atoms): 2,355 to 5,177 s each on 4 vCPUs (AMD EPYC, Intel Xeon).", "r²SCAN relaxation, 128 runs (166 atoms): 123 to 894 s each on 16 vCPUs (AMD EPYC, Intel Xeon).", "HSE06 single point, 4 runs (166 atoms): 862 to 1,132 s each on 16 vCPUs (Intel Xeon)."]}